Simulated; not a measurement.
{"formula": "BaAsH", "space_group": "P2_1/m", "property": "orbital make-up of the electronic states", "method": {"name": "r²SCAN+rVV10, with Löwdin's projections of the states", "program": "our DFT code", "known_error": "In our tests on 61 crystals, our DFT code and VASP agreed within 0.05 eV on a centre and 1 point on a share nine times in ten, but another choice of orbitals often changes a share by 10 to 60% of itself, and typically moves a centre by 0.1 eV, or by 0.3 for an early metal's d and 0.7 for a metal's p."}, "notes": ["Our DFT code projects the states on free atoms' orbitals, made orthogonal by Löwdin's method, and our own script averages over energy, so counts and shares are approximate.", "A shell's centre is the mean energy of the middle 80% of its filled states, over all its element's atoms, and its marks are the means around their 10% and 90% points. Its count includes its share of the bonds, so a formally empty shell has one too.", "Energies are from the valence-band top, and states are counted down to −12 eV, or −17 for Ba 5p, As 4s and As 4p. A shell may have gaps between its marks, so its centre is a mean and needn't be a level. Weight in a distant band can pull a mark far out, and the centre too.", "The shares of the highest filled and the lowest empty state are means over any states that are degenerate with them. Those within 0.3 eV can differ, since a flatter band nearby can outweigh that state.", "The rest of the states lies in shells that aren't named, such as most elements' outer s, or in no orbital, as between the atoms. Most metals' empty p shells aren't projected on, so their neighbours' counts and shares take in part of that weight.", "The empty d shell of Ba is projected on for the shares, and not for the counts.", "The d shell of Ba is wide enough to take in part of the neighbours' states, so its weight in the filled states can be too high.", "These states are calculated without spin–orbit coupling, which would split Ba 5p."], "caution": "The crystal's structure or ground state is in some doubt; see the notes after the results.", "values": {"filled_shells": {"Ba 5p": {"electrons_per_atom": 6.0, "centre_eV": -13.18, "lower_mark_eV": -13.5, "upper_mark_eV": -12.5}, "As 4s": {"electrons_per_atom": 1.7, "centre_eV": -9.76, "lower_mark_eV": -11.6, "upper_mark_eV": -4.3}, "As 4p": {"electrons_per_atom": 4.5, "centre_eV": -1.67, "lower_mark_eV": -4.6, "upper_mark_eV": -0.7}, "H 1s": {"electrons_per_atom": 1.0, "centre_eV": -6.26, "lower_mark_eV": -10.5, "upper_mark_eV": -4.1}}, "shares_within_0.3_eV_of_the_valence_band_top_percent": {"As 4p": 88, "Ba 5d": 8, "the rest": 4}, "shares_within_0.3_eV_of_the_conduction_band_bottom_percent": {"Ba 5d": 78, "As 4p": 15, "H 1s": 3, "As 4s": 1, "the rest": 2}, "shares_of_the_highest_filled_state_percent": {"As 4p": 96, "the rest": 4}, "shares_of_the_lowest_empty_state_percent": {"Ba 5d": 82, "As 4p": 13, "H 1s": 3, "As 4s": 1, "the rest": 2}}, "structure": {"cell": {"a": 4.606, "b": 5.006, "c": 6.798, "beta": 97.1}, "sites": [["Ba", "2e", 0.2441, 0.25, 0.2532], ["As", "2e", 0.2596, 0.25, 0.7573], ["H", "2e", 0.9719, 0.25, 0.6142]], "relaxed_in": "r²SCAN+rVV10", "starting_structure": "a calculated one from the Alexandria database"}, "ground_state": {"method": "r²SCAN+rVV10", "program": "our DFT code", "energy_above_hull_meV_per_atom": 0, "magnetic_order": "none"}, "notes_on_the_results": {"notes": ["The highest energy at which Ba 5p holds most of the states is −12.94 eV, and the next band begins 2.00 eV above that.", "The remaining notes are on the crystal's structure and ground state.", "At its size, the gap in r²SCAN+rVV10 is typically 20 to 40% too narrow, by our tests, and can be under half the real one."]}, "run_times": {"this_property": ["Our DFT code, r²SCAN+rVV10 single point with density of states, 2 runs (6 atoms, 210 k-points, 1,188-point k-mesh for the density of states): 21 to 40 s each on 16 vCPUs (Intel Xeon).", "Of these, the runs added for the analysis of the shells (methods run: r²SCAN+rVV10) used 5.6 vCPU-minutes.", "Of these, the runs added for the analysis of the band edges (methods run: r²SCAN+rVV10) used 11 vCPU-minutes.", "A calculation may also rest on runs that weren't added for it."]}}